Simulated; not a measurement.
{"step": "N2O* → N2* + O*", "covered_by": "PhEt*, 3 in the cell, or 1.7 a nm²", "abbreviations": {"PhEt": "ethylbenzene, C8H10"}, "face": "Mo(110)", "about": "Part of a network of reactions for the thermal atomic layer deposition of Mo on itself. The slab was cut from the crystal at rev-vdW-DF2's lattice (a = 3.149 Å), and is 6.7 Å thick, with its lowest 50% of atoms held. In rev-vdW-DF2's tests of this slab with Cl, CO and an adatom, a finer k-mesh than the energies' moved an energy of adsorption by up to 0.03 eV (1.5%), a wider cell (where the site was the same) by 0.02 eV (0.8%), and more held layers by 0.02 eV (0.9%), where the percentages are of those energies' mean size. ", "method": "Plane-wave PAW DFT in our DFT code. rev-vdW-DF2 made the structures and vibrations, from starts that learned potentials proposed, and r²SCAN+rVV10, optB88-vdW and RPBE are single points on those structures. optB88-vdW is close kin to rev-vdW-DF2, so their agreement shows little. RPBE has no dispersion, so it binds large fragments too weakly, to the slab and to each other. A star marks what is adsorbed. Energies are electronic, with no zero-point energy unless they say so. PET-MAD ran with D3 dispersion. The slab is Mo100, with its lowest 50 atoms held, in a cell of 1.75 nm² by 25 Å, with a dipole correction. Its k-mesh is 2×2 shifted for structures and 3×3 for energies, which are extrapolated from a Gaussian smearing of 0.2 eV. Each energy had a search for lower electronic states. rev-vdW-DF2's also tested for a magnet, and the other methods have spin only where it found one. In a bond or a structure the slab's atoms are marked (s) and the layer's (l), and z is from the slab's highest atom under the layer alone. Atoms count as bonded within 1.22 times the sum of their covalent radii plus 0.1 Å, and hollows of different stacking aren't told apart. Wavenumbers are with the slab held still, so by the reduced mass the stretch of a bond to one of its atoms is too low, by up to about half where that atom is much the lighter. The layer is held still too, so the stretch of a heavy atom's bond to one of its light atoms can be several times too low. The layer's copies are spectators, and whatever the equation names is added to them. Every structure has that same count, which stay whole on the slab but are arranged anew, and its energy is taken against the layer alone, as its own search arranged it, which needn't be the lowest way. What is added can squeeze the spectators into the rest of a small cell, which can cost more than on a wide face at this coverage. Only a metal atom that is added, bare or in a complex, may bond to spectators, and not if one of its ligands is their like. Any other bond to one counts as another species, and so as another step. Whether such a layer would form, or last at a process's temperature, isn't tested here. Each reactant and product is at its lowest found, in a cell of its own with the whole layer. But N2O* was sought by landing the free molecule, so a lower form may lie behind a barrier. A path may pass through such a form, and the values still count from the given one.", "the_layer_alone_in_rev-vdW-DF2": {"copies_by_their_bonds": {"C to 1 Mo (×3); C to 2 Mo (×2); C to 3 Mo": 3}}, "search": "The learned potential PET-MAD began 18 scans and 40 guesses with the bonds half made, tried tops in 112 further arrangements of the spectators, and refined the lowest. DFT tried 3 of its lowest paths, and a lower one may exist. Moves between sites, of the spectators too, are taken to be faster than the step.", "known_errors": ["Against 15 barriers of small molecules on Ru, Rh, Ir and NiAl, derived from measurements (three are those of functionals that match molecular beams, one of them RPBE), the mean absolute error was 0.41 eV (46% of the mean size) in rev-vdW-DF2, 0.50 (55%) in r²SCAN+rVV10, 0.35 (39%) in optB88-vdW and 0.16 (18%) in RPBE. On average rev-vdW-DF2 put the 7 from the gas 0.56 eV (77%) too low, the 5 splittings on the surface 0.29 eV (31%) too low and the 3 recombinations 0.28 eV (22%) too high. In rev-vdW-DF2, 29 differences between them of over 0.2 eV (0.87 on average) were 58% off, and 86% had the right sign. So rev-vdW-DF2 missed our pass mark (0.2 eV and 25%, with differences under 50% off and 85% right in sign). RPBE met it. Trends between faces are barely tested. No measured case had a halogen, a precursor or a large ligand, or was on Mo or a silicide.", "That check is of clean faces. Among spectators only two values were checked, water's binding among O on Ru and CO's barrier to burning among O on Rh (with 0.44 of a layer, against the measured 0.5), and the mean absolute error was 0.18 eV (20% of the mean size) in rev-vdW-DF2, 0.33 (37%) in r²SCAN+rVV10, 0.18 (21%) in optB88-vdW and 0.27 (30%) in RPBE. These are too few for a pass.", "A lower arrangement may exist. A fragment that is no step's reactant has seldom had such a start.", "Of 161 random states and tops on covered faces, a search twice as long from another seed found one lower by over 0.1 eV for 29 (18%), by 1.12 eV at most, and only a higher one for 25. It found one for 1 of the 2 that had none.", "In 14 random cases with no spin in the narrower cells, VASP's r²SCAN+rVV10 gave the saddles' heights over their two ends within 0.008 eV of this program's on average (1.0% of their mean size), and 0.04 eV at worst."], "outcome": "In DFT a rough band between a minimum of the reactants and one of the products showed no saddle above both, so the top is the highest minimum on it.", "top_above_the_reactants_eV": {"covered": {"rev-vdW-DF2": 0.11, "r²SCAN+rVV10": 0.1, "optB88-vdW": 0.13, "RPBE": 0.17, "range": "0.07 eV, 55% of their mean size (0.03 eV without RPBE)"}}, "top_above_the_free_molecule_eV": {"covered": {"rev-vdW-DF2": -2.89, "r²SCAN+rVV10": -3.16, "optB88-vdW": -2.91, "RPBE": -1.58, "range": "1.58 eV, 60% of their mean size (0.27 eV without RPBE)", "signs": "agree"}}, "top_above_the_products_eV": {"covered": {"rev-vdW-DF2": 3.32, "r²SCAN+rVV10": 3.56, "optB88-vdW": 3.34, "RPBE": 3.27, "range": "0.29 eV, 9% of their mean size (0.24 eV without RPBE)"}}, "reaction_energy_eV": {"covered": {"rev-vdW-DF2": -3.22, "r²SCAN+rVV10": -3.46, "optB88-vdW": -3.21, "RPBE": -3.1, "range": "0.36 eV, 11% of their mean size (0.25 eV without RPBE)", "signs": "agree"}}, "entrance": "PET-MAD pressed the molecule through the layer onto the slab and lifted it off in several ways, and DFT relaxed only the highest point of the lowest one or two, with the height of its centre held and springs that keep its bonds from stretching far, which can raise it. A point whose layer then moved by over 0.8 Å is passed over, so the easiest way in may be lower. It lay 6.5 Å from the slab, and at -0.07 eV against the free molecule in rev-vdW-DF2. So no clear barrier over the gas was seen, but the potential may hide one further in. The layer moved by up to 0.6 Å in that relaxation, so a point further in may lie higher.", "rates": {"about": "By transition-state theory, at kT/h over the highest in free energy of the top and the two sides, with no tunnelling, diffusion or count of equivalent paths. Where two fragments meet, a constant is per site, and is to be multiplied by both coverages. The adsorbate's atoms vibrate harmonically on a rigid slab, with imaginary modes and those under 50 cm⁻¹ raised to that, which understates the entropy of what is loosely bound. They leave out the layer's own vibrations and the entropy of its arrangements.", "°C": [200, 300, 400], "forward": {"rev-vdW-DF2_zero_point_change_to_the_top_eV": 0.0, "rev-vdW-DF2_prefactor_over_the_top_at_300_°C_per_s": "1.2e+13", "log10_rate_constant_per_s": {"rev-vdW-DF2": [11.9, 12.2, 12.4], "r²SCAN+rVV10": [11.9, 12.2, 12.4], "optB88-vdW": [11.6, 12.0, 12.2], "RPBE": [11.2, 11.6, 11.9], "range": [0.7, 0.6, 0.5], "range_without_RPBE": [0.3, 0.2, 0.2]}}, "backward": {"rev-vdW-DF2_zero_point_change_to_the_top_eV": 0.03, "rev-vdW-DF2_prefactor_over_the_top_at_300_°C_per_s": "8.1e+12", "log10_rate_constant_per_s": {"rev-vdW-DF2": [-22.9, -16.6, -12.2], "r²SCAN+rVV10": [-25.4, -18.7, -14.0], "optB88-vdW": [-23.0, -16.7, -12.3], "RPBE": [-22.3, -16.1, -11.8], "range": [3.1, 2.6, 2.2], "range_without_RPBE": [2.5, 2.1, 1.8]}}, "from_the_gas": {"about": "Of an ideal gas that is trapped at every collision, and then either leaves or takes this step, on 15 sites a nm². It assumes a free way to where the path begins, which may be a ready hole in the layer, so the real chance may be orders of magnitude lower.", "collisions_per_site_and_s_at_10_Pa": [12000.0, 11000.0, 10000.0], "log10_chance_per_collision_if_the_way_in_is_free": {"rev-vdW-DF2": [0.0, 0.0, 0.0], "r²SCAN+rVV10": [0.0, 0.0, 0.0], "optB88-vdW": [0.0, 0.0, 0.0], "RPBE": [0.0, 0.0, 0.0], "range": [0.0, 0.0, 0.0], "range_without_RPBE": [0.0, 0.0, 0.0]}}}, "in_rev-vdW-DF2": {"apart": {"N2O*": "N to 3 Mo; N to 1 Mo; O to 2 Mo", "N2*": "N to 3 Mo (×2)", "O*": "O to 3 Mo"}, "along_the_path": {"before": {"eV_against_the_top_on_the_structures_mesh": 0.0, "parting_N2–O3_Å": 1.53, "bonded": "N to 3 Mo; N to 1 Mo; O to 2 Mo"}, "top": {"eV_against_the_top_on_the_structures_mesh": 0.0, "parting_N2–O3_Å": 1.53, "bonded": "N to 3 Mo; N to 1 Mo; O to 2 Mo"}, "after": {"eV_against_the_top_on_the_structures_mesh": -2.57, "parting_N2–O3_Å": 3.15, "bonded": "N to 3 Mo; N to 2 Mo; O to 3 Mo"}}, "at_the_top": {"bonds_to_the_slab_Å": {"N1–Mo(s)": [2.03, 2.09, 2.19], "N2–Mo(s)": [2.24], "O3–Mo(s)": [2.04, 2.36]}, "own_bonds_Å": {"N1–N2": 1.32, "N2–O3": 1.53}, "bader_charge_e": -1.72, "bader_charges_e": {"N1": -0.82, "N2": -0.14, "O3": -0.76}, "work_function_eV": {"the_layer_alone": 3.58, "with_it": 3.72}, "wavenumbers_cm-1": "172 248 312 362 374 441 521 699 1084", "to_the_nearest_spectators_Å": ["O3–H(l) 2.05", "O3–H(l) 3.04", "N2–H(l) 3.45"], "structure_Å": "N1 0.00 0.00 1.18; N2 1.13 -0.09 1.87; O3 1.47 -1.56 1.62; Mo(s) -0.23 -1.70 -0.02; Mo(s) -1.27 0.95 -0.08; Mo(s) 1.54 0.85 -0.13; Mo(s) 2.53 -1.73 -0.12; H(l) 1.34 -3.47 2.35; H(l) 4.34 -1.76 2.59; H(l) 2.80 2.83 2.66"}}, "notes": ["On the clean face's lowest proposed path DFT found no saddle, as it only falls towards the products, so there is no top to compare.", "Some of the clean face's values are from a cell of another width."], "doubts": ["Some of these results are doubtful; see the notes after them."], "notes_on_the_results": {"doubts": ["On PET-MAD 12 of 56 starts of N2O* broke up, so it may split where it reaches the slab, as most of those starts put it in a ready hole in the layer. Its state is only the lowest that stayed whole.", "Another path has a saddle in rev-vdW-DF2, at +0.07 eV from this top."]}, "run_times": ["a search for a fragment's layers with the learned potential PET-MAD (226 atoms): 3,383 s on 16 vCPUs (AMD EPYC).", "anneals by molecular dynamics, and relaxations with a learned potential, and not DFT (154 atoms): 136 s on one shared H100.", "relaxations with a learned potential, and not DFT (154 atoms): 2 s on one shared H100.", "rev-vdW-DF2 relaxation of a slab in our DFT code, 5 runs (154 atoms): 256 to 524 s each on 16 vCPUs (AMD EPYC).", "a run of our DFT code that needed more memory, 2 runs (154 to 157 atoms): 186 to 299 s each on 16 vCPUs (AMD EPYC).", "rev-vdW-DF2 single point on a slab in our DFT code, with a search for lower electronic states, 2 runs (154 to 157 atoms): 259 to 290 s each on 32 vCPUs (AMD EPYC).", "a search for a fragment's poses with the learned potential PET-MAD (103 atoms): 1,418 s on 16 vCPUs (Intel Xeon).", "a search for a step's saddles with the learned potential PET-MAD, 2 runs (103 to 157 atoms): 2,457 to 6,349 s each on 16 vCPUs (AMD EPYC, Intel Xeon).", "a search for a fragment's poses among spectators with the learned potential PET-MAD (157 atoms): 2,198 s on 16 vCPUs (AMD EPYC).", "rev-vdW-DF2 search for a saddle and its ends in our DFT code, with the learned potential PET-MAD choosing the steps (157 atoms): 7,987 s on 16 vCPUs (Intel Xeon).", "rev-vdW-DF2 single point on a slab in our DFT code, with a search for lower electronic states, 2 runs (154 atoms): 61 to 548 s each on 16 vCPUs (AMD EPYC).", "r²SCAN+rVV10 single point on a slab in our DFT code, with a search for lower electronic states, 2 runs (154 to 157 atoms): 332 to 338 s each on 16 vCPUs (AMD EPYC).", "optB88-vdW single point on a slab in our DFT code, with a search for lower electronic states, 2 runs (154 to 157 atoms): 117 to 121 s each on 16 vCPUs (AMD EPYC).", "RPBE single point on a slab in our DFT code, with a search for lower electronic states, 2 runs (154 to 157 atoms): 88 to 170 s each on 16 vCPUs (AMD EPYC, Intel Xeon).", "rev-vdW-DF2 force constants of an adsorbate by finite differences in our DFT code (157 atoms): 992 s on 16 vCPUs (Intel Xeon)."]}